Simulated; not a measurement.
{"series": "Ions by the loss of OH from BH₃₋ₙ(OH)ₙ, in the gas", "what_changes": "the number of H ligands that OH replaces, n", "about": "These values are gathered from the members' own records, and the series may have further members that aren't given here. A pair of members is compared in the methods that have both. The methods disagree on it if two put it in opposite orders, each by more than any stated margin, and it's otherwise too close to tell if one is within that margin. Signs are counted likewise. A percentage is null where the mean size is within the margin. Agreement between methods doesn't show that they're right.", "quantities": [{"quantity": "the threshold at 0 K of dissociative attachment, with the electron on what is lost, in eV", "methods_and_checks": ["A threshold is the least energy that an electron has to bring for the parts at rest, with no barrier or resonance calculated, and a negative one means that the step gives out energy. Single points in PySCF, in a triple-zeta basis with diffuse functions (quadruple zeta for CCSD(T)), on ωB97X-D3(BJ) structures, with a shared spin–orbit shift and, unless the value is vertical, zero-point energy. A member may never have been made. Each ion has the lowest form that any start reached. Other isomers weren't searched for, and may lie lower. Thresholds of attachment aren't checked against measurements."], "members": [{"member": "e⁻ + BH2(OH) → BH2 + OH⁻", "ωB97M-V": 4.82, "PBE0-D3(BJ)": 4.76, "r²SCAN-D4": 4.64, "B2GP-PLYP-D3(BJ)": 4.67, "CCSD(T)": 4.69}, {"member": "e⁻ + BH(OH)2 → BH(OH) + OH⁻", "ωB97M-V": 4.7, "PBE0-D3(BJ)": 4.63, "r²SCAN-D4": 4.52, "B2GP-PLYP-D3(BJ)": 4.57, "CCSD(T)": 4.58}, {"member": "e⁻ + B(OH)3 → B(OH)2 + OH⁻", "ωB97M-V": 4.62, "PBE0-D3(BJ)": 4.53, "r²SCAN-D4": 4.41, "B2GP-PLYP-D3(BJ)": 4.49, "CCSD(T)": 4.52}], "agreement": {"margin": 0.05, "all methods": {"on_each_member's_sign": {"agree": 3, "disagree": 0}, "on_each_pair's_order": {"agree": 3, "disagree": 0}}, "PBE0-D3(BJ) against ωB97M-V": {"on_each_member's_sign": {"agree": 3, "disagree": 0}, "on_each_pair's_order": {"agree": 3, "disagree": 0}, "mean_difference": -0.0733, "mean_absolute_difference_as_percent_of_the_mean_size": 1.6, "mean_absolute_difference_in_changes_between_members_as_percent_of_their_mean_size": 15.0}, "r²SCAN-D4 against ωB97M-V": {"on_each_member's_sign": {"agree": 3, "disagree": 0}, "on_each_pair's_order": {"agree": 3, "disagree": 0}, "mean_difference": -0.19, "mean_absolute_difference_as_percent_of_the_mean_size": 4.0, "mean_absolute_difference_in_changes_between_members_as_percent_of_their_mean_size": 15.0}, "B2GP-PLYP-D3(BJ) against ωB97M-V": {"on_each_member's_sign": {"agree": 3, "disagree": 0}, "on_each_pair's_order": {"agree": 3, "disagree": 0}, "mean_difference": -0.137, "mean_absolute_difference_as_percent_of_the_mean_size": 2.9, "mean_absolute_difference_in_changes_between_members_as_percent_of_their_mean_size": 10.0}, "CCSD(T) against ωB97M-V": {"on_each_member's_sign": {"agree": 3, "disagree": 0}, "on_each_pair's_order": {"agree": 3, "disagree": 0}, "mean_difference": -0.117, "mean_absolute_difference_as_percent_of_the_mean_size": 2.5, "mean_absolute_difference_in_changes_between_members_as_percent_of_their_mean_size": 15.0}}}, {"quantity": "the threshold at 0 K of dissociative ionisation, in eV", "methods_and_checks": ["A threshold is the least energy that an electron has to bring for the parts at rest, with no barrier or resonance calculated, and a negative one means that the step gives out energy. Single points in PySCF, in a triple-zeta basis with diffuse functions (quadruple zeta for CCSD(T)), on ωB97X-D3(BJ) structures, with a shared spin–orbit shift and, unless the value is vertical, zero-point energy. A member may never have been made. Each ion has the lowest form that any start reached. Other isomers weren't searched for, and may lie lower. The check that follows covers only the members that are marked as within it. On 16 measured thresholds of dissociative ionisation (of halomethanes, three hydrides and three carbonyls), ωB97M-V is off by a mean of 0.25 eV (2.1%), which passes the limit of 3% that was set beforehand, as do its trends."], "members": [{"member": "e⁻ + BH2(OH) → BH2⁺ + OH + 2 e⁻", "ωB97M-V": 14.68, "PBE0-D3(BJ)": 14.77, "r²SCAN-D4": 14.8, "B2GP-PLYP-D3(BJ)": 14.62, "CCSD(T)": 14.69}, {"member": "e⁻ + BH(OH)2 → BH(OH)⁺ + OH + 2 e⁻", "ωB97M-V": 13.22, "PBE0-D3(BJ)": 13.29, "r²SCAN-D4": 13.28, "B2GP-PLYP-D3(BJ)": 13.23, "CCSD(T)": 13.31}, {"member": "e⁻ + B(OH)3 → B(OH)2⁺ + OH + 2 e⁻", "ωB97M-V": 12.96, "PBE0-D3(BJ)": 12.96, "r²SCAN-D4": 12.94, "B2GP-PLYP-D3(BJ)": 12.98, "CCSD(T)": 13.11}], "agreement": {"margin": 0.05, "all methods": {"on_each_member's_sign": {"agree": 3, "disagree": 0}, "on_each_pair's_order": {"agree": 3, "disagree": 0}}, "PBE0-D3(BJ) against ωB97M-V": {"on_each_member's_sign": {"agree": 3, "disagree": 0}, "on_each_pair's_order": {"agree": 3, "disagree": 0}, "mean_difference": 0.0533, "mean_absolute_difference_as_percent_of_the_mean_size": 0.4, "mean_absolute_difference_in_changes_between_members_as_percent_of_their_mean_size": 5.2}, "r²SCAN-D4 against ωB97M-V": {"on_each_member's_sign": {"agree": 3, "disagree": 0}, "on_each_pair's_order": {"agree": 3, "disagree": 0}, "mean_difference": 0.0533, "mean_absolute_difference_as_percent_of_the_mean_size": 0.5, "mean_absolute_difference_in_changes_between_members_as_percent_of_their_mean_size": 8.1}, "B2GP-PLYP-D3(BJ) against ωB97M-V": {"on_each_member's_sign": {"agree": 3, "disagree": 0}, "on_each_pair's_order": {"agree": 3, "disagree": 0}, "mean_difference": -0.01, "mean_absolute_difference_as_percent_of_the_mean_size": 0.2, "mean_absolute_difference_in_changes_between_members_as_percent_of_their_mean_size": 4.7}, "CCSD(T) against ωB97M-V": {"on_each_member's_sign": {"agree": 3, "disagree": 0}, "on_each_pair's_order": {"agree": 3, "disagree": 0}, "mean_difference": 0.0833, "mean_absolute_difference_as_percent_of_the_mean_size": 0.6, "mean_absolute_difference_in_changes_between_members_as_percent_of_their_mean_size": 8.1}}}, {"quantity": "the threshold at 0 K of dissociative attachment, with the electron on what remains, in eV", "methods_and_checks": ["A threshold is the least energy that an electron has to bring for the parts at rest, with no barrier or resonance calculated, and a negative one means that the step gives out energy. Single points in PySCF, in a triple-zeta basis with diffuse functions (quadruple zeta for CCSD(T)), on ωB97X-D3(BJ) structures, with a shared spin–orbit shift and, unless the value is vertical, zero-point energy. A member may never have been made. Each ion has the lowest form that any start reached. Other isomers weren't searched for, and may lie lower. Thresholds of attachment aren't checked against measurements."], "members": [{"member": "e⁻ + BH2(OH) → BH2⁻ + OH", "note": "The singlet of BH2⁻ lies too close to its triplet to be sure of its spin.", "ωB97M-V": 6.25, "PBE0-D3(BJ)": 5.94, "r²SCAN-D4": 5.77, "B2GP-PLYP-D3(BJ)": 6.27, "CCSD(T)": 6.21}, {"member": "e⁻ + BH(OH)2 → BH(OH)⁻ + OH", "ωB97M-V": 6.27, "PBE0-D3(BJ)": 6.26, "r²SCAN-D4": 6.24, "B2GP-PLYP-D3(BJ)": 6.36, "CCSD(T)": 6.23}, {"member": "e⁻ + B(OH)3 → B(OH)2⁻ + OH", "ωB97M-V": 5.76, "PBE0-D3(BJ)": 5.78, "r²SCAN-D4": 5.75, "B2GP-PLYP-D3(BJ)": 5.83, "CCSD(T)": 5.74}], "agreement": {"margin": 0.05, "all methods": {"on_each_member's_sign": {"agree": 3, "disagree": 0}, "on_each_pair's_order": {"agree": 1, "disagree": 0, "too_close_to_tell": 2}}, "PBE0-D3(BJ) against ωB97M-V": {"on_each_member's_sign": {"agree": 3, "disagree": 0}, "on_each_pair's_order": {"agree": 2, "disagree": 0, "too_close_to_tell": 1}, "mean_difference": -0.1, "mean_absolute_difference_as_percent_of_the_mean_size": 1.9, "mean_absolute_difference_in_changes_between_members_as_percent_of_their_mean_size": 64.7}, "r²SCAN-D4 against ωB97M-V": {"on_each_member's_sign": {"agree": 3, "disagree": 0}, "on_each_pair's_order": {"agree": 1, "disagree": 0, "too_close_to_tell": 2}, "mean_difference": -0.173, "mean_absolute_difference_as_percent_of_the_mean_size": 2.8, "mean_absolute_difference_in_changes_between_members_as_percent_of_their_mean_size": 92.2}, "B2GP-PLYP-D3(BJ) against ωB97M-V": {"on_each_member's_sign": {"agree": 3, "disagree": 0}, "on_each_pair's_order": {"agree": 2, "disagree": 0, "too_close_to_tell": 1}, "mean_difference": 0.06, "mean_absolute_difference_as_percent_of_the_mean_size": 1.0, "mean_absolute_difference_in_changes_between_members_as_percent_of_their_mean_size": 13.7}, "CCSD(T) against ωB97M-V": {"on_each_member's_sign": {"agree": 3, "disagree": 0}, "on_each_pair's_order": {"agree": 2, "disagree": 0, "too_close_to_tell": 1}, "mean_difference": -0.0333, "mean_absolute_difference_as_percent_of_the_mean_size": 0.5, "mean_absolute_difference_in_changes_between_members_as_percent_of_their_mean_size": 3.9}}}]}